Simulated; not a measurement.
{"formula": "Pb4CdF10", "space_group": "R-3m", "property": "band gap", "method": {"name": "HSE06, without phonons or spin–orbit coupling, but for the values that name the coupling", "program": "dft"}, "notes": ["HSE06's band edges were sought on its k-mesh, at points where the ground state's bands lie at or near their edges, and where its own levels pointed to a narrower gap. So a place that symmetry doesn't fix is usually taken from those bands, and is only rough.", "The change that spin–orbit coupling makes to the gap is from HSE06 made self-consistent with it.", "In our tests on five halides of Tl or Pb, HSE06's gap with the coupling was 0.4 to 1.0 eV narrower than the measured one.", "Coordinates of k are in the reciprocal axes of the conventional cell."], "structure": {"cell": {"a": 4.127, "c": 50.152}, "sites": [["Pb", "6c", 0, 0, 0.2012], ["Pb", "6c", 0, 0, 0.3958], ["Cd", "3a", 0, 0, 0], ["F", "6c", 0, 0, 0.0444], ["F", "6c", 0, 0, 0.1501], ["F", "6c", 0, 0, 0.2535], ["F", "6c", 0, 0, 0.3463], ["F", "6c", 0, 0, 0.448]], "relaxed_in": "r²SCAN", "starting_structure": "a calculated one from the Alexandria database"}, "values": {"band_gap_eV": 5.13, "gap_type": "indirect", "valence_top_at": "near k = (0.3, 0.3, 1.5)", "conduction_bottom_at": "Γ", "least_direct_gap_eV": 5.41, "least_direct_gap_at": "Γ", "band_gap_with_spin_orbit_eV": 4.99, "least_direct_gap_with_spin_orbit_eV": 5.28}, "ground_state": {"method": "r²SCAN", "program": "dft", "energy_above_hull_meV_per_atom": 13, "band_gap_eV": 4.17, "band_gap_with_spin_orbit_eV": 4.05, "magnetic_order": "none"}, "notes_on_the_results": {"on_the_method": {"known_error": "In our tests on ten ionic halides to which it gave 4 to 6 eV, HSE06 was 1.1 to 2.6 eV narrower than the measured band gap."}}, "run_times": {"this_property": ["HSE06 single point with band energies, 2 runs (15 atoms): 15 s (16 k-points, bands at 3 k-points) and 25 s (25 k-points, bands at 4 k-points) on 16 vCPUs (Intel Xeon).", "HSE06+SOC single point with band energies (15 atoms, 16 k-points, bands at 3 k-points): 2.5 min on 16 vCPUs (Intel Xeon).", "Together these used 51 vCPU-minutes."]}}